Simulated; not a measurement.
{"formula": "NbMn4P2", "space_group": "P4_2/mnm", "property": "plasma frequency and Fermi velocity", "method": {"name": "r²SCAN", "program": "The DFT code and BoltzTraP2 26.3.1", "known_error": "In our tests on 28 metals, its plasma frequencies missed the measured ones by 13% in the median and were mostly too high, most of all in the magnets Fe and FeSn, at 1.7 and 2.6 times the measured."}, "notes": ["BoltzTraP2 interpolated the bands from 1356 irreducible k-points. The sums over the Fermi surface are at 300 K, without spin–orbit coupling. The plasma frequency is Drude's, unscreened. All electrons are taken to have one mean free path λ, which isn't calculated. Correlations that make electrons heavier are left out.", "These are the figures of the magnetic order that is given, and can change much with that order.", "The remaining notes are on the crystal's structure and ground state.", "r²SCAN can give a metal moments that are too large, or that the real one lacks, and can choose the wrong order."], "values": {"plasma_frequency_eV": 2.31, "rms_fermi_velocity_1e5_m_per_s": 2.15, "resistivity_times_mean_free_path_1e-16_ohm_m2": 21.7, "lowest_plasma_frequency_eV": 1.97, "highest_plasma_frequency_eV": 2.46, "resistivity_times_mean_free_path_along_best_axis_1e-16_ohm_m2": 19.6, "resistivity_times_mean_free_path_along_worst_axis_1e-16_ohm_m2": 27.9}, "structure": {"cell": {"a": 6.813, "c": 3.746}, "sites": [["Nb", "2a", 0, 0, 0], ["Mn", "8i", 0.1546, 0.5919, 0], ["P", "4f", 0.2872, 0.2872, 0]], "relaxed_in": "r²SCAN", "starting_structure": "a calculated one, made by putting other elements into a structure from the Materials Project or the Crystallography Open Database and relaxing it with the learned potential PET-OMat"}, "ground_state": {"method": "r²SCAN", "program": "dft", "energy_above_hull_meV_per_atom": 127, "magnetic_order": "antiferromagnetic"}, "notes_on_the_results": {"notes": ["The plasma frequency is 2.46 eV in the ab plane and 1.97 along c, with a root mean square of 2.31. On their own k-mesh, these sums have 0.55 states per eV and atom at the Fermi level.", "The resistivity times λ is 19.6 × 10⁻¹⁶ Ω m² in the ab plane and 27.9 along c, with a harmonic mean of 21.7."]}, "run_times": {"this_property": ["r²SCAN single point with band energies, 9 runs (14 atoms, 504 k-points, spin-polarised): from 25 s (bands at 81 k-points) to 49 s (bands at 205 k-points) on 16 vCPUs, summing to 5.9 min.", "BoltzTraP2, band interpolation and Boltzmann transport, 4 runs (14 atoms): from 5 s (14 bands, 81 irreducible k-points) to 16 s (16 bands, 1,356 irreducible k-points) on 4 vCPUs (AMD EPYC), summing to 34 s.", "Together these used 96 vCPU-minutes."]}}